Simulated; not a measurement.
{"formula": "Na2O", "space_group": "Fm-3m", "property": "relaxed structure and ground state", "method": {"name": "r²SCAN", "program": "dft", "in_general": "The crystal is relaxed with density functional theory in a plane-wave PAW code, using r²SCAN, a meta-GGA functional, with spin. DFT starts from a learned potential's guess (PET-MAD or PET-OMat) where that lies near the starting structure, and from the starting structure too where the guess goes far. A few collinear magnetic orders are tried wherever a moment survives, and the relaxation keeps the starting symmetry unless such an order lowers it. All this is at 0 K, for perfectly ordered crystals, without zero-point energy, spin–orbit coupling, a Hubbard U or long-range dispersion forces."}, "values": {"volume_Å3_per_atom": 13.85, "density_g_per_cm3": 2.48, "formation_energy_eV_per_atom": -1.356, "cohesive_energy_eV_per_atom": 3.02, "band_gap_eV": 2.62, "least_direct_gap_eV": 2.62, "magnetic_order": "none"}, "structure": {"cell": {"a": 5.498}, "sites": [["Na", "8c", 0.25, 0.25, 0.25], ["O", "4a", 0, 0, 0]], "relaxed_in": "r²SCAN", "starting_structure": "a measured one from the Crystallography Open Database", "before_relaxation": {"space_group": "Fm-3m", "cell": {"a": 5.55}, "sites": [["Na", "8c", 0.25, 0.25, 0.25], ["O", "4a", 0, 0, 0]]}}, "measured": ["Measured at an unlisted temperature: a = 5.550 Å (Zintl et al., Zeitschrift für Elektrochemie und angewandte physikalische Chemie 40, 588, 1934; COD 1010876). Cells that old were often given in kX units, and so may be 0.2% too short. The relaxed volume is 2.8% smaller."], "notes_on_the_results": {"notes": ["Relaxed Na₂O: space group Fm-3m, 3 atoms in the primitive cell, 13.85 Å³ per atom, 2.48 g/cm³", "Neighbours: Na has 4 O at 2.38 Å [NaO₄ tetrahedron]. O has 8 Na at 2.38 Å [ONa₈ cube]. The shortest Na–Na distance is 2.75 Å.", "Formation energy: −1.356 eV per atom, from bcc Na (space group Im-3m) and O₂ molecules.", "Cohesive energy: 3.02 eV per atom, from free atoms. The elements' own are Na 1.08, O 2.84.", "Magnetism: no moments survive from a start with parallel spins.", "Band gap (r²SCAN): 2.62 eV, direct, at Γ. The valence bands are as high at a point near k = (0.25, 0.25, 0), to within 0.01 eV. Here k is in the reciprocal axes of the conventional cell."]}, "run_times": {"this_calculation": ["r²SCAN single point, 2 runs (3 atoms): 4 s (1,024 k-points) and 5 s (6×6×6 k-mesh, spin-polarised) on 4 vCPUs (AMD EPYC).", "r²SCAN relaxation (3 atoms, 6×6×6 k-mesh, 4 steps): 4 s on 4 vCPUs (AMD EPYC).", "r²SCAN single point with band energies, 2 runs (3 atoms, 6×6×6 k-mesh): 4 s (bands at 69 k-points) and 4 s (bands at 9 k-points) on 4 vCPUs (AMD EPYC).", "Together these used 84 vCPU-seconds."]}}